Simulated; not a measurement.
{"formula": "Zr2CoGa8", "space_group": "P4/mmm", "property": "orbital make-up of the electronic states", "method": {"name": "r²SCAN, with Löwdin's projections of the states", "program": "our DFT code", "known_error": "In our tests on 61 crystals, our DFT code and VASP agreed within 0.05 eV on a centre and 1 point on a share nine times in ten, but another choice of orbitals often changes a share by 10 to 60% of itself, and typically moves a centre by 0.1 eV, or by 0.3 for an early metal's d and 0.7 for a metal's p."}, "notes": ["Our DFT code projects the states on free atoms' orbitals, made orthogonal by Löwdin's method, and our own script averages over energy, so counts and shares are approximate.", "A shell's centre is the mean energy of the middle 80% of its filled states, over all its element's atoms, and its marks are the means around their 10% and 90% points. Its count includes its share of the bonds, so a formally empty shell has one too.", "Energies are from the Fermi level, and states are counted down to −12 eV, or −17 for Zr 4d, Ga 4s and Ga 4p. A shell may have gaps between its marks, so its centre is a mean and needn't be a level. Weight in a distant band can pull a mark far out, and the centre too.", "Densities of states are of both spins, and are converged to about 5%, except beside narrow peaks and in dips. Those at the Fermi level are averaged over about 0.1 eV, so beside a steep edge they take in its tail.", "The rest of the states lies in shells that aren't named, such as most elements' outer s, or in no orbital, as between the atoms. Most metals' empty p shells aren't projected on, so their neighbours' counts and shares take in part of that weight.", "The remaining notes are on the crystal's structure and ground state.", "r²SCAN puts the magnetic metals Cr, Fe and Co too low in energy beside many of their compounds, so one that has been made can seem unstable, most of all where that element is among its competing phases."], "values": {"filled_shells": {"Zr 4d": {"electrons_per_atom": 3.3, "centre_eV": -2.97, "lower_mark_eV": -6.9, "upper_mark_eV": -0.7}, "Co 3d": {"electrons_per_atom": 8.0, "centre_eV": -2.02, "lower_mark_eV": -3.7, "upper_mark_eV": -0.9}, "Ga 4s": {"electrons_per_atom": 1.0, "centre_eV": -7.0, "lower_mark_eV": -10.4, "upper_mark_eV": -2.9}, "Ga 4p": {"electrons_per_atom": 2.0, "centre_eV": -4.22, "lower_mark_eV": -9.0, "upper_mark_eV": -1.2}}, "states_at_the_fermi_level_per_eV_per_atom": 0.36, "mean_states_per_eV_per_atom_in_ranges_from_the_fermi_level": {"−1.5 to 0 eV": 0.38, "−0.3 to 0 eV": 0.37, "0 to 0.3 eV": 0.3, "0 to 1.5 eV": 0.44}, "shares_at_the_fermi_level_percent": {"Ga 4p": 38, "Zr 4d": 25, "Ga 4s": 17, "Co 3d": 16, "the rest": 4}, "states_at_the_fermi_level_per_eV_per_atom_of_its_element": {"Zr 4d": 0.49, "Co 3d": 0.64, "Ga 4s": 0.084, "Ga 4p": 0.19}}, "structure": {"cell": {"a": 4.098, "c": 10.668}, "sites": [["Zr", "2g", 0, 0, 0.3107], ["Co", "1a", 0, 0, 0], ["Ga", "2e", 0, 0.5, 0.5], ["Ga", "2h", 0.5, 0.5, 0.3068], ["Ga", "4i", 0, 0.5, 0.12]], "relaxed_in": "r²SCAN", "starting_structure": "a calculated one from the Alexandria database"}, "ground_state": {"method": "r²SCAN", "program": "our DFT code", "energy_above_hull_meV_per_atom": 9, "magnetic_order": "none"}, "notes_on_the_results": {"notes": ["Within 1.5 eV of the Fermi level the density of states, per eV and atom and averaged over about 0.1 eV, is highest (0.82) at the lower end of that range. Within 1.5 eV of the Fermi level it is lowest (0.28) at −0.65 eV."]}, "run_times": {"this_property": ["Our DFT code, r²SCAN single point with density of states (11 atoms, 324 k-points, 1,536-point k-mesh for the density of states): 23 s on 16 vCPUs (AMD EPYC)."]}}